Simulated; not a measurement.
{"what": "Modifying a surface, as before an etch: added HCl, on hydroxylated monoclinic HfO₂(-111), with 2.3 terminal OH and 2.3 bridging OH per nm²", "coverage": "1 HCl molecule in the cell, which is 0.8 per nm², or 1/3 for each (1×1) cell of the unreconstructed face", "series": "The coverage changes, through 1, 2, 4, 6 and 8 in the cell.", "method": "Plane-wave PAW DFT in our DFT code, with a smooth cutoff centred on 570 eV, a Γ-centred 2×2 mesh, a dipole correction, and Gaussian smearing of 0.02 eV, extrapolated to zero. Slabs and gases were relaxed in r²SCAN+rVV10. RPBE, rev-vdW-DF2 and HSE06 are single points on the r²SCAN+rVV10 structures and lattice, and of those only rev-vdW-DF2 has dispersion. The cell keeps the untreated lattice, so a modified layer can be strained. Energies have no zero-point, thermal or spin–orbit terms, and none is a barrier. Each slab's energy had a search for lower electronic states, spin-polarised ones included (a lighter one in HSE06). Each gas is the lowest of a few shapes, in each functional's own lowest spin, which needn't be the measured ground state.", "starting_surface": "Hf₃₆H₁₂O₇₈, over 131.0 Å². The slab was cut from the bulk crystal, with 3 trilayers, of which the lowest is held. Water was split on it, at places that were sought with the learned potential PET-MAD and ranked in r²SCAN+rVV10. Its back has the same ending, which is held too. A terminal OH can lean over to bridge two Hf at almost no change of energy, so an adsorbate can move it. On the like face of ZrO₂ every OH is bridging.", "search": "Basin hopping with short anneals, on the learned potentials PET-MAD-XS and PET-MAD-S (1.6), which have no spin, tried 4,230 structures, with the added atoms on the surface, in its bonds and beneath it. The lowest structures on like materials and with other added elements were also tried here, first on a learned potential. The surface's own atoms could move, but none was added or lost. A structure didn't count if a molecule had come off (but for a hydride that hydrogen bonds hold), if two like added atoms had bonded, if one lay among the held atoms, or if it stood over 6 Å above the starting top. DFT calculated 16 of them and relaxed 16, with PET-MAD-S choosing the optimiser's steps. The lowest in this cell needn't be the real surface's form, nor one that it can reach.", "known_errors": "This surface's values haven't been checked against measurements. On elemental metals, r²SCAN+rVV10 overbound 14 measured adatoms by a mean 12% of their bonds (0.41 eV), and RPBE erred by 5%. Against nine measured enthalpies of reactions among main-group gases, the bare electronic energies were off by a mean 2% (0.16 eV) in r²SCAN+rVV10, 8% in RPBE, 5% in rev-vdW-DF2 and 2% in HSE06. Against four of tungsten's fluorides, which also lack spin–orbit coupling, r²SCAN+rVV10 overbound by a mean 7% (0.9 eV). Removal energies haven't been checked against measurements, and aren't etch rates. They can jump by several eV between coverages, with how well the hole heals. Of about 1,600 whose remaining atoms another calculation also reached, a fifth were over 10% lower with the rest in its lowest known form. RPBE's removal energies can be far below the others'. In one test each on Si, TiN and HfO₂, relaxing the slabs in RPBE at its own volume raised them by 1, 5 and 19% (up to 0.65 eV), which closed under a fifth of that difference. A second search, twice as hard and from another seed, ended over 0.05 eV a cell above or below the first in 3 of 78 plain overlayers, and in 33 of 76 rebuilt layers. Those 33 differed by a median 3% of the mean reaction energy (0.04 eV), and four by over 10%. On the same structures and one k-point, VASP differed from our DFT code by a mean 0.7% in both 173 reaction energies (0.01 eV) and 100 removal energies (0.03 eV).", "lowest_structure_in_r²SCAN+rVV10": "The added atoms lie on the surface, and break none of its back bonds. Still whole: 0 of the 1 HCl. Formed, and still on the surface: 1 H₂O (1 bonded to an atom of the surface).", "reaction_energies_eV (negative is downhill)": [{"reaction": "HCl(g) → HCl(surface, split or whole)", "mean_from_the_starting_surface": {"r²SCAN+rVV10": -1.93, "RPBE": -1.27, "rev-vdW-DF2": -1.71, "HSE06": -1.68}, "methods_on_its_sign": "they agree"}], "taking_off_an_atom": {"about": "The energy to take one atom of the surface into the gas, alone or with ligands from within 5 Å. PET-MAD-S ranked up to 12 unlike atoms that have enough within that reach, mostly with only their own and the nearest others, and DFT relaxed what the easiest of those left behind. That had no further search, so each value is an upper bound on its reaction's energy in this cell. A lone atom was taken from a modified site. Bonds and moves are net changes, since a like atom can drop into the hole. Only these products were tried.", "from_this_surface": [{"leaves_as": "H₂O(g)", "its_unpaired_electrons_in_r²SCAN+rVV10": 0, "energy_eV": {"r²SCAN+rVV10": 1.49, "RPBE": 0.82, "rev-vdW-DF2": 1.33, "HSE06": 1.19}, "methods_on_the_sign": "they agree", "bonds_cut": {"Hf–O": 1}, "its_ligands": "It had 2 of its 2 ligands already.", "atoms_tried": 12, "largest_move_of_the_rest_Å": 0.37, "with_the_rest_in_its_lowest_known_form": {"about": "Another calculation reached a lower structure of the remaining atoms, as the surface with OH replaced by Cl (1 in the cell). Getting there from this one may take several hops, which weren't calculated.", "energy_eV": {"r²SCAN+rVV10": 1.37, "RPBE": 1.03, "rev-vdW-DF2": 1.27, "HSE06": 1.27}}}]}, "the_modified_layer": {"about": "All in r²SCAN+rVV10, as means over each group. For the surface's own atoms, two numbers are the values before and after the modification. Bonds are judged by distance. A back bond joins two of the starting surface's atoms, other than H and terminal groups, and counts as broken once it's 25% longer or another atom has gone into it. ICOHP (more negative for a stronger covalent bond, and not a bond energy) and the bond order ICOBI come from our DFT code's own, still provisional projection, and compare only between bonds of the same elements. Bader's charges are left out where their basins are in doubt. Löwdin's depend on the projection, and show only trends.", "added_atoms": [{"atoms": "1 Cl, bonded to 1 Hf", "height_over_those_Å": 2.4, "Bader_charge_e": -0.72, "Löwdin_charge_e": -0.44, "Cl–Hf": {"length_Å": 2.485, "ICOHP_eV": -4.36, "ICOBI": 0.71}}, {"atoms": "1 H, bonded to 1 O", "height_over_those_Å": 0.02, "Bader_charge_e": 0.65, "Löwdin_charge_e": 0.4, "H–O": {"length_Å": 1.018, "ICOHP_eV": -8.41, "ICOBI": 0.65}}], "lowest_and_highest_added_atom_over_the_starting_top_Å": [-0.18, 0.38], "mean_distance_to_the_nearest_like_added_atom_Å": {"H": 11.87, "Cl": 11.87}, "the_surface's_atoms": [{"atoms": "1 Hf, bonded to 1 Cl of the added atoms", "rise_Å": 0.23, "Bader_charge_e": [2.72, 2.72], "change_of_Löwdin_charge_e": -0.08, "back_bonds_an_atom": {"before": 6.0, "kept": 6.0}, "kept_back_bonds": {"to": "O", "length_Å": [2.113, 2.168], "ICOHP_eV": [-4.87, -4.21], "ICOBI": [0.6, 0.509]}}, {"atoms": "1 O, bonded to 1 H of the added atoms", "rise_Å": 0.35, "Bader_charge_e": [-1.25, -1.24], "change_of_Löwdin_charge_e": 0.09}], "broken_back_bonds_in_the_cell": 0}, "levels_eV": {"about": "The edges are the highest filled and lowest empty levels on the mesh, from the vacuum over the top face. The whole slab's are often states of its untreated back. They are a thin slab's, which may be surface states, and aren't the bulk's ionisation energy or electron affinity.", "edges": {"r²SCAN+rVV10": {"before": {"whole_slab": [-7.01, -2.14]}, "after": {"whole_slab": [-6.91, -2.39]}}, "HSE06": {"before": {"whole_slab": [-7.74, -1.76]}, "after": {"whole_slab": [-7.54, -2.0]}}}, "rise_of_the_vacuum_level_over_the_held_atoms'_potential": {"r²SCAN+rVV10": 0.25, "RPBE": 0.25, "rev-vdW-DF2": 0.23, "HSE06": 0.26}}, "other_structures": {"others_that_r²SCAN+rVV10_relaxed_to_within_0.01_to_0.2_eV_a_cell": 5, "some_with_other_sites_or_bonds (which needn't be the next lowest)": [{"r²SCAN+rVV10_energy_above_this_one_eV_a_cell": 0.14, "added_atoms": "1 Cl bonded to 2 Hf; 1 H bonded to 1 O. Broken bonds of the surface's own: 0."}, {"r²SCAN+rVV10_energy_above_this_one_eV_a_cell": 0.18, "added_atoms": "1 Cl bonded to 1 Hf; 1 H bonded to 1 O. Broken bonds of the surface's own: 1."}]}, "structure": {"about": "Relaxed in r²SCAN+rVV10, in Cartesian Å, and without its 81 deepest atoms.", "cell": [[11.87, 0.0, 0.0], [-4.945, 11.033, 0.0], [0.0, 0.0, 31.0]], "added": ["Cl 9.95 3.39 13.66", "H 5.97 2.58 13.10"], "others": ["H 5.42 4.04 13.33", "H 8.04 1.88 13.32", "H -3.14 8.62 13.30", "O 5.13 3.15 13.08", "H 0.48 2.35 13.01", "O 7.27 1.69 12.76", "O 7.96 8.66 12.73", "H 1.58 10.77 12.55", "H 7.16 7.07 12.54", "O 6.63 6.34 12.11", "O 1.08 10.07 12.10", "O 0.51 2.62 12.08", "O 3.91 9.02 11.58", "O 3.24 1.59 11.55", "O 3.85 5.33 11.51", "O -2.35 5.44 11.49", "O -1.54 8.92 11.43", "O 9.64 1.50 11.28", "Hf -1.29 3.51 11.26", "O 0.09 5.11 11.09", "Hf 4.98 7.16 11.05", "Hf -0.61 10.83 11.03", "O 0.95 7.46 11.01", "O 0.23 0.06 10.98", "Hf 4.47 3.19 10.92", "Hf -1.10 6.93 10.84", "O 6.48 3.80 10.82", "Hf -3.63 9.26 10.82", "Hf 5.14 10.56 10.80", "O 5.60 1.39 10.77", "O 6.25 8.72 10.76", "Hf 7.61 1.96 10.75", "Hf 1.99 5.64 10.61", "Hf 1.45 1.65 10.49", "Hf 2.14 9.06 10.49", "Hf 7.73 5.37 10.48", "O 2.45 3.65 10.11", "O 3.04 11.00 10.07", "O -3.18 7.37 10.05", "O 8.84 3.55 9.96", "O -2.41 10.84 9.90", "O 3.22 7.24 9.86", "O -0.24 2.63 9.64", "O 5.94 6.24 9.58", "O 0.37 9.87 9.58"]}, "beyond_DFT": {"method": "The RPA is exact exchange and the random-phase approximation's correlation on PBEsol's orbitals, in our DFT code, as single points without spin on the r²SCAN+rVV10 structures, and rSE adds renormalised single excitations. The slabs have one shifted k-point, or 2×2 where that needed a large correction, and 10 Å or more of vacuum, and the response a cutoff of 200 eV, with our DFT code's own corrections for the mesh and that cutoff. A 2×2 mesh moved three such energies by at most 2%, and six with large corrections by 1 to 22% (about 0.02 eV at most). 400 eV moved three on Si(100) by about 1%. These values haven't been checked against measurements.", "k_mesh": "1×1", "reaction": "HCl(g) → HCl(surface, split or whole)", "mean_from_the_starting_surface_eV": {"RPA": -1.77, "RPA+rSE": -1.77}, "doubts": ["rSE may overbind on a metal with an empty d shell: against 13 measured adsorptions on TiO₂ it did so by a mean 29% (0.23 eV), where the plain RPA erred by 8%."]}, "run_times": ["r²SCAN+rVV10 relaxation of the starting surface in our DFT code, with other functionals' single points (126 atoms): 916 s on 16 vCPUs (AMD EPYC).", "r²SCAN+rVV10 relaxations of a gas in our DFT code, with other functionals' single points, 2 runs (2 to 3 atoms): 291 to 800 s each on 8 vCPUs (AMD EPYC).", "relaxations with the treatment undone, on the learned potential PET-MAD-S (1.6): 48 s on 16 vCPUs (AMD EPYC 9755).", "HSE06 single points in our DFT code, from r²SCAN+rVV10's states (126 atoms): 82 s on one H100.", "basin hopping on the learned potentials PET-MAD-XS and PET-MAD-S (1.6), 2 runs (128 atoms): 1,616 to 2,325 s each on 16 vCPUs (AMD EPYC).", "r²SCAN+rVV10 relaxations of a coverage's candidates in our DFT code, with other functionals' single points (128 atoms): 4,738 s on 16 vCPUs (AMD EPYC).", "relaxations with a learned potential, and not DFT, 2 runs (128 atoms): 2 s each on one shared H100.", "r²SCAN+rVV10 relaxations of the surfaces that products leave behind, in our DFT code, with other functionals' single points (125 atoms): 3,894 s on 16 vCPUs (Intel Xeon).", "HSE06 single points in our DFT code, from r²SCAN+rVV10's states (128 atoms): 114 s on one H200.", "the RPA on PBEsol's orbitals, in our DFT code, 2 runs (126 to 128 atoms): 63 to 64 s each on one H200.", "the RPA on PBEsol's orbitals, in our DFT code (2 atoms): 12 s on one H100."]}